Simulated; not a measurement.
{"formula": "BaMg(CO3)2", "space_group": "R-3", "property": "point defect", "of": {"defect": "interstitial Ba"}, "method": {"name": "r²SCAN supercell at one k-point, searched from several starting structures in PBEsol, corrected for its size, and set against HSE06's band edges", "program": "VASP 6.6.1, with our DFT code for the band edges and the permittivity, and pydefect 0.10.1 for the correction"}, "notes": ["Charges from +2 to 0 were calculated, in a supercell of 60 atoms whose images lie 9.5 Å apart. There, at one mean-value k-point, away from Γ, VASP relaxed six defect structures with PBEsol, and then, with r²SCAN, the best at each charge that the defect held. A relaxation stops, often at its first step in the second functional, once it is predicted to gain under 4 meV more in the first or 8 meV in the second, and that gain is counted. One that runs out of steps may have up to 50 meV left. The size correction (after Kumagai and Oba) uses a static permittivity of 9.2 to 12.8 by axis.", "Only its likeliest places were calculated, so a lower one may have been missed. Only the nearest neighbours are listed, so longer bonds may be left out.", "The remaining notes are on the crystal's structure and ground state.", "The gap in r²SCAN is typically 20 to 30% too narrow, by our tests."], "caution": "Some of these results are doubtful; see the notes after them.", "values": {"stable_charges": null, "transition_levels": null, "formation_energy_with_fermi_level_at_valence_band_top_eV": null, "formation_energy_with_fermi_level_in_mid_gap_eV": null}, "structure": {"cell": {"a": 5.031, "c": 16.669}, "sites": [["Ba", "3a", 0, 0, 0], ["Mg", "3b", 0, 0, 0.5], ["C", "6c", 0, 0, 0.2395], ["O", "18f", 0.0408, 0.4908, 0.9083]], "relaxed_in": "r²SCAN", "starting_structure": "a calculated one from the Alexandria database"}, "ground_state": {"method": "r²SCAN", "program": "our DFT code", "energy_above_hull_meV_per_atom": 2, "magnetic_order": "none"}, "notes_on_the_results": {"notes": ["The band edges are HSE06's, by our DFT code, 6.3 eV apart. Aligned by the mean electrostatic potential, HSE06's valence-band top lies 0.90 eV below r²SCAN's, and its conduction-band bottom 0.45 eV above r²SCAN's, whose gap is 4.90 eV with the supercell's settings. Unless it is said below, a deep level stays put while those edges move, so its depth changes by that edge's shift.", "The defect's levels aren't settled, since at a charge of +2 a run didn't finish or didn't settle, and at a charge of +1 and 0 the whole cell rearranged. Started from the same rearrangement, the perfect supercell gains nothing that matters in PBEsol, so the rearrangement is the defect's own, and reaches too far for this cell.", "The study goes on without counting those runs of the defect, so none of the numbers below is settled. That leaves no calculated state at a charge of 0, though one there may be stable. It may lie far lower, so any formation energy below may be far too high, and any charge beyond those that were calculated is a guess. As the Fermi level rises through the gap, the defect's charge goes from +2 to +1, then 0. (+2/+1) lies 3.30 eV above the valence-band top and 2.95 eV below the conduction-band bottom: its electron traps itself on and around one C (one with 3 O neighbours). That comes from the closed shell's own orbital, counted from the band edge, which avoids the self-interaction that spreads such a carrier. This level moves with that edge, so HSE06's shift is no part of its depth. In our tests an electron that spreads this far over its neighbours came out up to 1 eV deeper than in HSE06, where that charge often wasn't stable. (+1/0) isn't settled: at a charge of 0, a state that holds its electron may be missing. It isn't known whether the defect can turn negative.", "At a charge of +2, it has 9 O at 2.60 to 2.88 Å, 4 C at 2.62 to 3.04 Å and 1 Ba at 3.13 Å, and one Ba atom has moved 1.6 Å away from it. At a charge of +1 the defect has the trapped electron. 40% of its orbital is on one C, with 51% in all on three O nearby. The C's 3 bonds to O, of 1.29 Å, lengthen by 0.09 Å. The C moves 0.35 Å out of the plane of those three.", "Formation energy, not settled: 6.43 eV with the Fermi level in mid-gap (0.18 eV at the valence-band top and 9.62 eV or less at the conduction-band bottom), under the conditions of growth that favour the defect most, with a chemical potential, counted from the element at 0 K, of −4.59 eV for Ba, in equilibrium with elemental C, solid BaCO₃ from the Materials Project, solid MgCO₃ from the Materials Project and solid MgO from the Materials Project. Under the conditions that favour it least, it costs 2.47 eV more. These energies put the crystal 2 meV per atom above its competing phases of other formulas, which is within the functional's error, so it is taken as level with them, which narrows the chemical potentials' range or fixes them.", "At a charge of +1 the defect can capture a hole from the valence-band top, which frees 3.30 eV. Its luminescence isn't settled, since its levels aren't, so these numbers are only for information. The atoms then move, by 5.1 amu^½ Å in mass-weighted distance, and give 2.34 eV to phonons, so the emission peaks at 0.96 eV. Of that relaxation, 0.46 eV is the correction for the cell's size, mostly for the ions' polarisation beyond it. The motion and its forces are only those within the cell. By the forces that set off that motion, the phonons' mean energy is 99 meV, and so the Huang–Rhys factor is 24. That makes the band 1.13 eV wide at half its height in the cold, and 1.16 eV at 300 K. The two states' parabolas cross 0.10 eV up, which is the classical barrier to capture without light. Any error in HSE06's gap passes into these energies.", "At a charge of +2, +1 and 0 at least one starting structure didn't settle, or rearranged the whole cell, and is left out.", "These further numbers aren't settled. States at a charge of +1 and 0 aren't counted, since the whole cell rearranged. If they are counted, then by r²SCAN's own states, at +2, +1 and 0, without the trapped one, the metastable (+1/0) lies 2.38 eV below the conduction-band bottom, (+2/0) lies 1.91 eV below the conduction-band bottom and the uncounted state at a charge of +1 misses being stable by 0.46 eV.", "Another form of this crystal is 1 meV per atom lower, so this one may be unstable to a distortion that this supercell can't hold."], "on_the_method": {"known_error": "This sort of defect wasn't checked systematically, but donors' levels deeper than 0.1 eV were 0.4 eV from measured ones on average, and anion vacancies' 0.6 eV; formation energies were 0.5 eV off for Schottky and Frenkel pairs, nearly all in halides, and a like calculation of neutral oxygen vacancies was 0.8 eV off."}}, "run_times": {"this_property": ["Our DFT code, r²SCAN single point, 2 runs (10 atoms): 4 s (81 k-points) and 7 s (320 k-points) on 4 vCPUs (Intel Xeon).", "Our DFT code, HSE06 single point (10 atoms, 50 k-points): 8 s on 16 vCPUs (AMD EPYC).", "Our DFT code, r²SCAN single point with band energies (10 atoms, 196 k-points, bands at 4 k-points): 7 s on 4 vCPUs (Intel Xeon).", "Our DFT code, r²SCAN DFPT Γ-point phonons, permittivity and Born charges with their ground state (10 atoms, 81 k-points, further k-points of its own for the field's response): 10 s on 16 vCPUs (AMD EPYC).", "pydefect, finite-size charge corrections, 12 runs: 1 to 5 s each on 4 vCPUs (AMD EPYC), summing to 36 s.", "Its runs, timed or not, include those on the perfect crystal, and any on an element, but not those behind its hull of competing phases."]}}